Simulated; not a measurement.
{"title": "Selective deposition: binding and first reactions of Si(nBu)(OH)₃ [butyltrihydroxysilane] on bare Cu(111)", "notation": "A star marks what is bound to the surface. nBu is butyl and OH is hydroxo.", "series": [{"series": "Selective deposition: Si(nBu)(OH)₃ [butyltrihydroxysilane] on each surface", "what_changes": "the surface"}, {"series": "Selective deposition: each inhibitor on bare Cu(111)", "what_changes": "the inhibitor"}], "method": {"slab": "The slab was cut from the bulk crystal, with 4 atomic layers. The lowest 2 are held at the bulk's places. For this record DFT relaxed all but the 32 held atoms of the slab's 64 (Cu₆₄), in a periodic cell of 10.07 by 10.07 Å at 120° (0.88 nm²) that is 27.5 Å high.", "dft": "Plane-wave PAW DFT, with a cutoff of 540 eV (around which the plane waves fade out), a 4×4 mesh of k-points shifted from Γ by 0.5 and 0.5 of a step, Gaussian smearing of 0.2 eV and a dipole correction. Each gas is one molecule in a box, at the same cutoff. Structures were converged on r²SCAN+rVV10's own forces, to 0.03 eV/Å unless a doubt says otherwise, by our optimiser, in which a learned potential only chooses the next point. Each energy is then a single point with a search for lower electronic states, magnetic ones included. The values in optB88-vdW, rev-vdW-DF2 and RPBE are such single points on r²SCAN+rVV10's structures, and not those methods' own minima or saddles. RPBE has no dispersion term, so can put a state that dispersion binds, as it does a large adsorbed molecule, far too high.", "search_for_poses": "Poses of the whole molecule were proposed by the learned potential PET-MAD-S 1.6.0 and another learned potential, from 240 starts and by brief heating. DFT relaxed 6 of the lowest. The bound state is the lowest that stayed whole, of those and of the reactions' own starts, and a lower one may exist.", "search_for_reactions": "The sorts of reaction were chosen by rule, from the molecule's groups and the face's sites. Each was searched with the potential PET-MAD (PET-MAD-S 1.6, learned from r²SCAN without spin), with D3(BJ) added, from many docked starts at a few sites of each kind and from the lowest poses, by climbing from half-made bonds and by driving them. DFT followed the likeliest paths of the likeliest sorts, going by their tops and by how firmly their products are held. A product is its own path's, and a lower one may lie at another site. A saddle has a negative curvature in DFT, and was followed down on both sides. No barrier was searched for between the gas, the bound state and a path's own start. A lower path, or another reaction altogether, may exist.", "warnings": "The optimiser's points go through the program's interface for dynamics, which can warn of a trajectory's energy whenever the search jumps to an unrelated structure. A real change of electronic state at a given structure shows against its single point, and is then listed as a doubt.", "states": "All of these are r²SCAN+rVV10's, unless a key names another method. An atom's number is its place in the cell, and a bonded neighbour is any atom within about 1.3 times the sum of the covalent radii, which at a saddle can be a mere contact. Energies count from the surface before the step, with any arriving gas far away. An imaginary wavenumber is from DFT's curvature along a direction that the optimiser's model gave, so its size is a lower limit. Where a molecule has no bound empty level, its LUMO is a state of its box. A d band's centre is taken from 10 eV below the Fermi level to 5 eV above. The dipole is the whole cell's, and is positive where its positive end is on top. Lists of vibrations hold the other atoms still, and so can give a smaller imaginary one. Positions are those of the molecule and the atoms that hold it, with the vacuum along +z."}, "known_errors": ["This method's transition states missed our check against measurements: r²SCAN+rVV10 put 18 of 19, mostly of small molecules on silicon and metals, lower against the gas than experiments do, and was off by 0.38 eV on average (76% of their mean size, or 3.7 decades in a rate at 250 °C), and rev-vdW-DF2 by 0.30 eV (59%). A second check judged r²SCAN+rVV10's mean errors by pass marks that we fixed beforehand. Its measurements are mostly of small molecules, and its desorptions mostly of weakly bound ones, near 200 K. The 55 free-energy barriers to desorption from metals were 22% off, mostly too high, which passes, but is no better than guessing one value for all (rev-vdW-DF2 was 30% off, mostly too low, and misses). Without Au and Ag r²SCAN+rVV10's error is 32%, which would miss. The 31 on bare oxides and graphite were 18% off, which passes (rev-vdW-DF2 was 29% off, and misses). The 20 prefactors of desorption were 1.5 decades off, mostly too high, which only just passes, but is no better than guessing one value for all. The 16 free-energy barriers to a first reaction on metals were 26% off, mostly too low, which misses (rev-vdW-DF2 was 26% off, mostly too low, and misses). The 14 free-energy barriers to a layer's decomposition on metals were 51% off, mostly too high, which misses, and is no better than guessing one value for all (rev-vdW-DF2 was 50% off, and misses). The worst was four times too high, in a perfect layer that left its fragments no free site, and 3 more layers gave no value. The 10 chances that a precursor reacts at a collision were 4.2 decades off, too high in 8, which misses, and is no better than guessing one value for all (rev-vdW-DF2 was 4.0 decades off, too high in 8, and misses). About half of those references are our estimates from the dose that saturates a face, whereas the calculation is for its best site. The 12 chances that H₂ or CH₄ reacts at a collision with a metal were 1.6 decades off, too high in 12, which passes (rev-vdW-DF2 was 1.0 decades off, too high in 10, and passes). The 43 full layers' densities were 27% off, which misses. On metals the outcome was right for 42 of 43 molecules that react on heating, and 18 of 27 that leave whole, which misses. Another 5 of its slowest cases hadn't ended. No rate was checked for a precursor of Mo, Ru or Hf, on a native oxide, or for any precursor on a layer.", "In r²SCAN+rVV10, 39 bound states moved by 0.02 eV on average (1% of the binding), and by 0.2 eV at most. The tops of 34 fastest reactions moved by 0.11 eV (11% of the barrier): four were lower by 0.1 to 0.5 eV, and three were higher, the worst by 0.8 and 1.2 eV. Once a slower reaction's top fell by 0.5 eV, which made it the fastest. Both searches share their potentials and their rules for sites, so they can miss the same path.", "Outside the rates, energies are electronic ones, extrapolated to no smearing, with no zero-point, thermal or entropy terms and no spin–orbit coupling. They hold for this slab and coverage, and the slab's size wasn't varied for this case.", "The face is one ideal slab, without steps, defects or impurities other than any that its description names, and it carries one such molecule in each cell.", "These are calculated steps on ideal slabs, and no forecast of whether or where a film grows, even where the methods agree. A rule that we built on such steps called 22 of 50 published cases of selective deposition rightly (44%), where always saying “no selectivity” gets 25."], "doubts": ["Some of these results are doubtful; see the notes after them."], "binding": {"value": {"quantity": "adsorption energy, which is negative where it binds. With its sign turned it's the barrier to desorption, if none lies in the way of adsorption", "eV": {"r²SCAN+rVV10": -1.12, "optB88-vdW": -0.99, "rev-vdW-DF2": -0.82, "RPBE": 0.54}, "agreement": "The slab's 3 methods with dispersion agree on the sign, and span 0.30 eV, or 27% of r²SCAN+rVV10's value. RPBE, without dispersion, has the opposite sign to r²SCAN+rVV10."}, "relaxed_poses_above_the_lowest_in_r²SCAN+rVV10_eV": "0.00, 0.00, 0.02, 0.06, 0.09, 0.24. These are the relaxations' own energies, before any search for a lower magnetic state.", "held_by": "1 bond between its O and the face's Cu", "shortest_distances_Å": {"its O to the face's Cu": 2.18}, "states": {"the surface alone": {"bonded_neighbours_Å": {"Cu49": "9 Cu at 2.50 to 2.52", "Cu62": "9 Cu at 2.50 to 2.52"}, "bader_charges_e": {"Cu49": -0.03, "Cu62": -0.03}, "work_function_eV": 4.93, "d_band_centres_from_the_fermi_level_eV": {"Cu49": -2.64, "Cu62": -2.64}, "dipole_e_Å": 0.0}, "the free molecule": {"bonded_neighbours_Å": {"Si65": "O81 1.64, O79 1.64, O83 1.64, C69 1.85", "H73": "C67 1.10", "O81": "H82 0.96, Si65 1.64"}, "bader_charges_e": {"Si65": 3.23, "H73": -0.03, "O81": -1.43}, "homo_lumo_gap_eV": {"r²SCAN+rVV10": 6.62}}, "the bound molecule": {"bonded_neighbours_Å": {"Cu49": "O81 2.18, 9 Cu at 2.54 to 2.57", "Cu62": "9 Cu at 2.49 to 2.52", "Si65": "O83 1.63, O79 1.63, O81 1.67, C69 1.85", "H73": "C67 1.10", "O81": "H82 0.97, Si65 1.67, Cu49 2.18"}, "bader_charges_e": {"Cu49": 0.16, "Cu62": -0.01, "Si65": 3.22, "H73": -0.04, "O81": -1.43, "sum over the atoms from the gas": -0.07}, "work_function_eV": 4.16, "dipole_e_Å": 0.38}}, "vibrations": {"method": "r²SCAN+rVV10, harmonic, with imaginary wavenumbers written as negative", "moving_atoms": "C4H12O3Si", "zero_point_energy_less_the_reactants_eV": -0.03, "wavenumbers_per_cm": [3875, 3749, 3655, 3082, 3045, 3025, 3015, 3007, 2959, 2921, 2909, 2893, 1486, 1476, 1466, 1449, 1412, 1391, 1368, 1321, 1315, 1288, 1210, 1205, 1095, 1064, 1026, 1016, 972, 920, 904, 895, 859, 813, 804, 797, 725, 700, 659, 424, 406, 366, 335, 313, 305, 262, 253, 242, 230, 163, 154, 117, 107, 98, 82, 70, 63, 38, 29, 25]}, "positions_Å": "Cu49 -0.01 5.82 12.25; Cu62 -3.79 8.00 12.13; Si65 -0.94 5.09 15.55; C66 -3.12 10.03 15.55; C67 -3.40 8.54 15.51; C68 -2.14 7.69 15.55; C69 -2.43 6.19 15.48; H70 -4.03 10.62 15.47; H71 -2.61 10.31 16.48; H72 -2.46 10.32 14.73; H73 -3.95 8.30 14.59; H74 -4.06 8.25 16.33; H75 -1.49 7.98 14.71; H76 -1.56 7.92 16.46; H77 -3.09 5.89 16.30; H78 -2.99 5.96 14.56; O79 -0.13 5.17 16.96; H80 -0.17 4.39 17.52; O81 0.14 5.71 14.42; H82 1.07 5.57 14.62; O83 -1.27 3.51 15.32; H84 -1.78 3.23 14.55"}, "reactions": [{"sort": "scission of its O–H bond", "equation": "Si(nBu)(OH)₃ → C₄H₁₁O₃Si* + H*, by O–H scission", "reacting_bonds": {"where_the_path's_search_began": "with the molecule's H brought to a Cu atom bonded to nine Cu, and its O to a Cu atom bonded to nine Cu", "bonds_to_break": ["O79–H80"], "pairs_that_the_search_drew_together": ["H80–Cu60", "O79–Cu59"]}, "outcome": "One saddle was found on the path.", "doubts": ["Some of these results are doubtful; see the notes after them."], "values": [{"quantity": "barrier, from the bound molecule to the highest saddle", "eV": {"r²SCAN+rVV10": 0.91, "optB88-vdW": 1.03, "rev-vdW-DF2": 0.98, "RPBE": 1.25}, "agreement": "The slab's 3 methods with dispersion span 0.12 eV, or 13% of r²SCAN+rVV10's value."}, {"quantity": "energy of the highest saddle, from the reactants apart", "eV": {"r²SCAN+rVV10": -0.21, "optB88-vdW": 0.03, "rev-vdW-DF2": 0.16, "RPBE": 1.78}, "agreement": "The slab's 3 methods with dispersion disagree on the sign, and span 0.37 eV, or 176% of r²SCAN+rVV10's value. RPBE, without dispersion, has the opposite sign to r²SCAN+rVV10."}, {"quantity": "reaction energy with all the products on the surface, from the reactants apart", "eV": {"r²SCAN+rVV10": -1.49, "optB88-vdW": -1.04, "rev-vdW-DF2": -0.89, "RPBE": 0.79}, "agreement": "The slab's 3 methods with dispersion agree on the sign, and span 0.60 eV, or 40% of r²SCAN+rVV10's value. RPBE, without dispersion, has the opposite sign to r²SCAN+rVV10."}], "states": [{"state": "the path's start", "is": "a minimum", "energy_eV": -1.08, "lengths_Å": {"O79–H80": 0.97, "H80–Cu60": 3.08, "O79–Cu59": 2.31}, "bonded_neighbours_Å": {"Cu59": "9 Cu at 2.52 to 2.56", "Cu60": "9 Cu at 2.47 to 2.56", "O79": "H80 0.97, Si65 1.65", "H80": "O79 0.97"}, "bader_charges_e": {"Cu59": 0.11, "Cu60": -0.05, "O79": -1.44, "H80": 0.6, "sum over the atoms from the gas": -0.05}, "work_function_eV": 3.87, "dipole_e_Å": 0.52}, {"state": "the saddle", "is": "a saddle", "energy_eV": -0.21, "lengths_Å": {"O79–H80": 1.44, "H80–Cu60": 1.79, "O79–Cu59": 2.05}, "imaginary_wavenumber_per_cm": 1175, "bonded_neighbours_Å": {"Cu59": "O79 2.05, 9 Cu at 2.50 to 2.60", "Cu60": "H80 1.79, 9 Cu at 2.47 to 2.60", "O79": "Si65 1.61, Cu59 2.05", "H80": "Cu60 1.79, Cu64 1.84"}, "bader_charges_e": {"Cu59": 0.21, "Cu60": 0.02, "O79": -1.41, "H80": 0.08, "sum over the atoms from the gas": -0.53}, "work_function_eV": 4.32, "dipole_e_Å": 0.3, "other_bonds_since_the_reactants": "Cu55–O83 and Cu64–H80 formed"}, {"state": "the path's end", "is": "a minimum", "energy_eV": -1.49, "lengths_Å": {"O79–H80": 3.06, "H80–Cu60": 1.72, "O79–Cu59": 2.07}, "bonded_neighbours_Å": {"Cu59": "H80 1.76, O79 2.07, 9 Cu at 2.46 to 2.66", "Cu60": "H80 1.72, 9 Cu at 2.49 to 2.57", "O79": "Si65 1.62, Cu54 2.03, Cu59 2.07, Cu58 2.11", "H80": "Cu64 1.71, Cu60 1.72, Cu59 1.76"}, "bader_charges_e": {"Cu59": 0.27, "Cu60": 0.08, "O79": -1.47, "H80": -0.32, "sum over the atoms from the gas": -0.99}, "work_function_eV": 4.15, "dipole_e_Å": 0.39, "other_bonds_since_the_reactants": "Cu54–O79, Cu55–O83, Cu58–O79, Cu59–H80 and Cu64–H80 formed"}], "vibrations_at_its_top": {"method": "r²SCAN+rVV10, harmonic, with imaginary wavenumbers written as negative", "moving_atoms": "C4H12O3Si", "zero_point_energy_less_the_reactants_eV": -0.21, "wavenumbers_per_cm": [3859, 3802, 3074, 3047, 3029, 3018, 3011, 2970, 2913, 2911, 2905, 1486, 1474, 1467, 1451, 1416, 1389, 1366, 1319, 1313, 1291, 1209, 1205, 1094, 1063, 1030, 1013, 979, 915, 895, 877, 862, 817, 758, 740, 727, 707, 665, 659, 436, 423, 392, 362, 308, 271, 257, 250, 232, 224, 165, 153, 143, 116, 103, 86, 62, 60, 41, 29, -1179]}, "positions_Å": {"the saddle": "Cu55 4.99 1.45 12.22; Cu59 7.57 1.42 12.19; Cu60 6.32 3.69 12.14; Cu64 8.79 3.68 12.15; Si65 6.52 1.31 15.15; C66 9.59 -3.11 15.64; C67 8.17 -2.58 15.57; C68 8.11 -1.06 15.53; C69 6.68 -0.52 15.43; H70 9.61 -4.21 15.59; H71 10.19 -2.74 14.79; H72 10.09 -2.80 16.56; H73 7.58 -2.95 16.41; H74 7.68 -2.97 14.66; H75 8.61 -0.64 16.41; H76 8.69 -0.70 14.66; H77 6.17 -1.03 14.59; H78 6.10 -0.80 16.32; O79 7.66 1.90 14.18; H80 7.51 3.04 13.31; O81 6.45 2.03 16.62; H82 6.59 2.98 16.64; O83 5.07 1.63 14.34; H84 4.24 1.45 14.79", "the path's end": "Cu54 6.26 -0.78 12.10; Cu55 4.98 1.46 12.23; Cu58 8.84 -0.74 12.20; Cu59 7.58 1.53 12.20; Cu60 6.28 3.67 12.17; Cu64 8.81 3.66 12.18; Si65 6.55 0.18 14.93; C66 7.81 -4.94 15.78; C67 6.67 -3.93 15.80; C68 7.15 -2.51 15.56; C69 6.02 -1.47 15.59; H70 7.44 -5.97 15.89; H71 8.35 -4.88 14.82; H72 8.53 -4.75 16.58; H73 6.14 -3.99 16.76; H74 5.94 -4.19 15.03; H75 7.92 -2.24 16.29; H76 7.65 -2.48 14.58; H77 5.20 -1.81 14.95; H78 5.61 -1.37 16.60; O79 7.42 -0.01 13.58; H80 7.55 3.02 13.13; O81 7.35 1.00 16.10; H82 7.86 1.77 15.83; O83 5.25 1.10 14.40; H84 4.79 1.68 15.01"}, "notes_on_the_results": {"doubts": ["In the saddle the molecule comes within 2.7 Å of its periodic image, so the values are those of a crowded layer."]}}, {"sort": "scission of its Si–OH bond", "equation": "Si(nBu)(OH)₃ → Si(nBu)(OH)₂* + OH*", "reacting_bonds": {"where_the_path's_search_began": "with the molecule's Si brought to a Cu atom bonded to nine Cu, and its O to a Cu atom bonded to nine Cu", "bonds_to_break": ["Si65–O79"], "pairs_that_the_search_drew_together": ["Si65–Cu60", "O79–Cu59"]}, "outcome": "One saddle was found on the path. The product has a lower form, which a learned potential found and DFT relaxed, and the way to it wasn't calculated. The reaction energy is that form's.", "values": [{"quantity": "barrier, from the bound molecule to the highest saddle", "eV": {"r²SCAN+rVV10": 1.28, "optB88-vdW": 1.44, "rev-vdW-DF2": 1.36, "RPBE": 1.7}, "agreement": "The slab's 3 methods with dispersion span 0.16 eV, or 12% of r²SCAN+rVV10's value."}, {"quantity": "energy of the highest saddle, from the reactants apart", "eV": {"r²SCAN+rVV10": 0.16, "optB88-vdW": 0.45, "rev-vdW-DF2": 0.55, "RPBE": 2.23}, "agreement": "The slab's 3 methods with dispersion agree on the sign, and span 0.39 eV, or 244% of r²SCAN+rVV10's value. RPBE, without dispersion, has the same sign as r²SCAN+rVV10."}, {"quantity": "reaction energy with all the products on the surface, from the reactants apart", "eV": {"r²SCAN+rVV10": -0.32, "optB88-vdW": 0.1, "rev-vdW-DF2": 0.17, "RPBE": 1.86}, "agreement": "The slab's 3 methods with dispersion disagree on the sign, and span 0.49 eV, or 153% of r²SCAN+rVV10's value. RPBE, without dispersion, has the opposite sign to r²SCAN+rVV10."}], "states": [{"state": "the saddle", "is": "a saddle", "energy_eV": 0.16, "lengths_Å": {"Si65–O79": 2.1, "Si65–Cu60": 2.33, "O79–Cu59": 2.14}, "imaginary_wavenumber_per_cm": 71, "bonded_neighbours_Å": {"Cu59": "O79 2.14, 9 Cu at 2.50 to 2.58", "Cu60": "Si65 2.33, 9 Cu at 2.43 to 2.64", "Si65": "O83 1.68, O81 1.77, O79 2.10, C69 1.89, Cu60 2.33", "O79": "H80 0.97, Cu55 2.08, Cu59 2.14, Si65 2.10"}, "bader_charges_e": {"Cu59": 0.17, "Cu60": -0.21, "Si65": 2.56, "O79": -1.26, "sum over the atoms from the gas": -0.47}, "work_function_eV": 4.09, "dipole_e_Å": 0.41, "other_bonds_since_the_reactants": "Cu55–O79 and Cu57–O81 formed"}, {"state": "the settled product", "bonded_neighbours_Å": {"Cu59": "O79 1.99, 9 Cu at 2.45 to 2.71", "Cu60": "9 Cu at 2.50 to 2.58, Si65 2.78", "Si65": "O81 1.66, O83 1.70, C69 1.88, Cu64 2.41, Cu61 2.57, Cu60 2.78", "O79": "H80 0.96, Cu55 1.99, Cu59 1.99, Cu54 2.00"}, "bader_charges_e": {"Cu59": 0.2, "Cu60": 0.15, "Si65": 2.35, "O79": -1.2}, "work_function_eV": 4.18, "dipole_e_Å": 0.37}]}, {"sort": "scission of one of its C–H bonds", "equation": "Si(nBu)(OH)₃ → C₄H₁₁O₃Si* + H*, by C–H scission", "reacting_bonds": {"where_the_path's_search_began": "at a C bonded to one C, two H and one Si, over one Cu atom", "bonds_to_break": ["C69–H78"], "pairs_that_the_search_drew_together": ["H78–Cu52", "C69–Cu52"]}, "outcome": "One saddle was found on the path. The product has a lower form, which a learned potential found and DFT relaxed, and the way to it wasn't calculated. The reaction energy is that form's.", "doubts": ["Some of these results are doubtful; see the notes after them."], "values": [{"quantity": "barrier, from the bound molecule to the highest saddle", "eV": {"r²SCAN+rVV10": 1.43, "optB88-vdW": 1.63, "rev-vdW-DF2": 1.52, "RPBE": 1.85}, "agreement": "The slab's 3 methods with dispersion span 0.20 eV, or 14% of r²SCAN+rVV10's value."}, {"quantity": "energy of the highest saddle, from the reactants apart", "eV": {"r²SCAN+rVV10": 0.31, "optB88-vdW": 0.64, "rev-vdW-DF2": 0.7, "RPBE": 2.39}, "agreement": "The slab's 3 methods with dispersion agree on the sign, and span 0.39 eV, or 126% of r²SCAN+rVV10's value. RPBE, without dispersion, has the same sign as r²SCAN+rVV10."}, {"quantity": "reaction energy with all the products on the surface, from the reactants apart", "eV": {"r²SCAN+rVV10": -0.45, "optB88-vdW": 0.07, "rev-vdW-DF2": 0.1, "RPBE": 1.83}, "agreement": "The slab's 3 methods with dispersion disagree on the sign, and span 0.55 eV, or 122% of r²SCAN+rVV10's value. RPBE, without dispersion, has the opposite sign to r²SCAN+rVV10."}], "states": [{"state": "the saddle", "is": "a saddle", "energy_eV": 0.31, "lengths_Å": {"C69–H78": 1.75, "H78–Cu52": 1.61, "C69–Cu52": 2.22}, "imaginary_wavenumber_per_cm": 800, "bonded_neighbours_Å": {"Cu52": "H78 1.61, C69 2.22, 9 Cu at 2.54 to 2.70", "C69": "H77 1.10, C68 1.53, Si65 1.84, Cu52 2.22", "H78": "Cu52 1.61, Cu63 1.84, Cu51 1.85"}, "bader_charges_e": {"Cu52": 0.16, "C69": -0.94, "H78": -0.13, "sum over the atoms from the gas": -0.33}, "work_function_eV": 4.05, "dipole_e_Å": 0.44, "other_bonds_since_the_reactants": "Cu49–O81, Cu51–H78 and Cu63–H78 formed"}, {"state": "the settled product", "bonded_neighbours_Å": {"Cu52": "C69 2.30, 9 Cu at 2.48 to 2.59", "C69": "H77 1.12, C68 1.55, Si65 1.84, Cu49 2.12, Cu52 2.30", "H78": "Cu58 1.72, Cu62 1.73, Cu63 1.75"}, "bader_charges_e": {"Cu52": 0.1, "C69": -1.07, "H78": -0.31}, "work_function_eV": 4.14, "dipole_e_Å": 0.4}], "notes_on_the_results": {"doubts": ["In the saddle the molecule comes within 2.9 Å of its periodic image, so the values are those of a crowded layer."]}}], "rates": {"about": "Rates are by transition-state theory, from each named method's energies on r²SCAN+rVV10's structures, with a value for each temperature. The spread is the range of the methods' logarithms. rev-vdW-DF2 and optB88-vdW are close kin, so their agreement shows little. Gases are ideal, with their translation, rigid rotation, symmetry number and spin. Calculated vibrations are r²SCAN+rVV10's harmonic ones, of the whole molecule and of the surface's light atoms that it engages. A small imaginary one counts as real, and any under 50 cm⁻¹ is raised to that. Estimated vibrations come from a rule of ours, which turns a gas's rigid motions into soft vibrations and is fitted to calculated ones, so their prefactors are only typical ones. On 919 calculated states, most of them outside that fit, it misses the free energy's thermal part by 12% on average (about 13-fold in a rate at 280 °C), and by far more with bulky ligands, so it's shifted to match a like calculated state where there is one. Every site is taken to cover 0.2 nm², to match the calculated one, to ignore its neighbours and to trap each molecule that strikes it while it's empty. Desorption follows from that by detailed balance. “At once” marks a constant over kT/h, about 10¹³ s⁻¹, where this theory fails and no spread is given. A reaction's rate is how fast an unreacted site is converted for good, if that were its only reaction. A product can fall back until its by-product leaves, or until a further step uses it up, which is assumed to take a second. Only the time that a site spends unreacted is counted, so a rate can exceed that step's. An H atom that splits off an arriving molecule on a metal is assumed not to return. The rate includes the wait for a molecule, so it can't exceed the collisions, and methods that all reach that limit may still differ on the barrier. Tunnelling, other conformers and a weakly bound molecule's free gliding are left out, so the spread isn't the whole error. These are single steps on an ideal face, and not rates of growth.", "celsius": [150, 250, 350, 450], "gas_pressure_Pa": 10, "log10_collisions_with_a_site_per_second": [4.3, 4.3, 4.3, 4.2], "the_whole_molecule": {"vibrations": "calculated", "entropy_of_adsorption_J_per_mol_K_at_250_C_and_1_bar": -192, "desorption": {"log10_prefactor_per_second_at_250_C": 18.1, "arrhenius_activation_energy_eV_at_250_C": {"r²SCAN+rVV10": 1.06, "rev-vdW-DF2": 0.77, "optB88-vdW": 0.94}, "log10_rate_constant_per_second": {"r²SCAN+rVV10": [5.4, 7.9, 9.5, 10.7], "rev-vdW-DF2": [9.0, 10.7, 11.9, 12.7], "optB88-vdW": [6.9, 9.1, 10.5, 11.5], "spread": [3.6, 2.8, 2.4, 2.0]}}, "log10_share_of_sites_taken_if_it_did_not_react": {"r²SCAN+rVV10": [-1.1, -3.6, -5.2, -6.4], "rev-vdW-DF2": [-4.6, -6.4, -7.6, -8.5], "optB88-vdW": [-2.5, -4.8, -6.2, -7.3], "spread": [3.5, 2.8, 2.4, 2.1]}}, "reactions": [{"equation": "Si(nBu)(OH)₃ → C₄H₁₁O₃Si* + H*, by O–H scission", "note": "By r²SCAN+rVV10 at 250 °C its H could return within a second, so its rate holds only if that H is carried off.", "vibrations": "calculated", "over_its_transition_state_from_the_bound_molecule": {"log10_prefactor_per_second_at_250_C": 12.4, "arrhenius_activation_energy_eV_at_250_C": {"r²SCAN+rVV10": 0.74, "rev-vdW-DF2": 0.81, "optB88-vdW": 0.86}, "log10_rate_constant_per_second": {"r²SCAN+rVV10": [3.6, 5.3, 6.4, 7.2], "rev-vdW-DF2": [2.7, 4.5, 5.8, 6.7], "optB88-vdW": [2.2, 4.1, 5.4, 6.4], "spread": [1.4, 1.2, 1.0, 0.8]}}, "log10_reverse_rate_constant_per_second": {"r²SCAN+rVV10": [-1.3, 1.4, 3.4, 4.7], "rev-vdW-DF2": [1.4, 3.7, 5.2, 6.4], "optB88-vdW": [1.2, 3.5, 5.1, 6.2], "spread": [2.7, 2.3, 1.8, 1.7]}, "log10_chance_that_a_colliding_molecule_reacts_before_it_leaves": {"r²SCAN+rVV10": [-1.8, -2.6, -3.1, -3.4], "rev-vdW-DF2": [-6.3, -6.2, -6.1, -6.0], "optB88-vdW": [-4.7, -4.9, -5.1, -5.1], "spread": [4.5, 3.6, 3.0, 2.6]}, "log10_rate_per_site_per_second_if_it_were_the_only_reaction": {"r²SCAN+rVV10": [2.5, 1.7, 1.2, 0.8], "rev-vdW-DF2": [-1.9, -1.9, -1.8, -1.8], "optB88-vdW": [-0.4, -0.6, -0.8, -0.9], "spread": [4.4, 3.6, 3.0, 2.6]}}, {"equation": "Si(nBu)(OH)₃ → Si(nBu)(OH)₂* + OH*", "note": "By r²SCAN+rVV10 at 150 °C its product mostly falls back, so its rate rests on the assumed further step, and would be higher if that is quicker, as when its parts move apart on the metal or one of them desorbs.", "vibrations": "calculated and estimated", "over_its_transition_state_from_the_bound_molecule": {"log10_prefactor_per_second_at_250_C": 12.4, "log10_rate_constant_per_second": {"r²SCAN+rVV10": [-1.5, 1.2, 3.0, 4.3], "rev-vdW-DF2": [-2.5, 0.3, 2.3, 3.7], "optB88-vdW": [-3.4, -0.4, 1.6, 3.1], "spread": [1.9, 1.6, 1.4, 1.2]}}, "log10_rate_per_site_per_second_if_it_were_the_only_reaction": {"r²SCAN+rVV10": [-10.6, -11.4, -12.0, -12.4], "rev-vdW-DF2": [-16.5, -16.2, -16.0, -15.8], "optB88-vdW": [-15.6, -15.5, -15.4, -15.3], "spread": [5.9, 4.8, 4.0, 3.4]}}, {"equation": "Si(nBu)(OH)₃ → C₄H₁₁O₃Si* + H*, by C–H scission", "note": "By r²SCAN+rVV10 at 150 °C its H could return within a second, so its rate holds only if that H is carried off.", "vibrations": "calculated and estimated", "over_its_transition_state_from_the_bound_molecule": {"log10_prefactor_per_second_at_250_C": 12.4, "log10_rate_constant_per_second": {"r²SCAN+rVV10": [-2.7, 0.2, 2.2, 3.6], "rev-vdW-DF2": [-3.7, -0.6, 1.5, 3.0], "optB88-vdW": [-5.0, -1.7, 0.6, 2.2], "spread": [2.3, 1.9, 1.6, 1.4]}}, "log10_rate_per_site_per_second_if_it_were_the_only_reaction": {"r²SCAN+rVV10": [-3.8, -3.4, -3.1, -2.8], "rev-vdW-DF2": [-8.3, -7.0, -6.2, -5.5], "optB88-vdW": [-7.6, -6.5, -5.7, -5.1], "spread": [4.5, 3.6, 3.1, 2.7]}}]}, "notes_on_the_results": {"doubts": ["The bound molecule comes within 2.8 Å of its periodic image, so its energy includes that contact."]}, "run_times": ["placing of the adsorbate's starts, by geometry alone: 4 s on 4 vCPUs (Intel Xeon).", "relaxations with a learned potential, and not DFT, 2 runs (84 atoms): 1 to 22 s each on one shared H100.", "anneals by molecular dynamics, and relaxations with a learned potential, and not DFT, 4 runs (84 atoms): 16 to 58 s each on one shared H100.", "search for poses with the learned potential PET-MAD-S 1.6.0 and D3 (84 atoms): 931 s on 16 vCPUs (AMD EPYC).", "r²SCAN+rVV10 relaxation, with the learned potential PET-MAD choosing the steps, 10 runs (64 to 84 atoms): 85 to 842 s each on 16 vCPUs (AMD EPYC, Intel Xeon).", "r²SCAN+rVV10 single point, with a search for lower electronic states, 14 runs (64 to 84 atoms): 708 to 3,623 s each on 16 vCPUs (AMD EPYC, Intel Xeon).", "r²SCAN+rVV10 relaxation of a molecule in the DFT code, with the learned potential PET-MAD choosing the steps (20 atoms): 67 s on 8 vCPUs (AMD EPYC).", "r²SCAN+rVV10 single point of a molecule in the DFT code, with a search for lower electronic states (20 atoms): 62 s on 8 vCPUs (AMD EPYC).", "search for the step's paths with the learned potential PET-MAD and D3(BJ), 3 runs (84 atoms): 2,299 to 2,645 s each on 32 vCPUs (AMD EPYC).", "r²SCAN+rVV10 search for saddles and their ends in the DFT code, with the learned potential PET-MAD choosing the steps, 3 runs (84 atoms): 3,458 to 11,629 s each on 32 vCPUs (Intel Xeon).", "rev-vdW-DF2 single point of a molecule in the DFT code, with a search for lower electronic states (20 atoms): 23 s on 8 vCPUs (AMD EPYC).", "optB88-vdW single point of a molecule in the DFT code, with a search for lower electronic states (20 atoms): 107 s on 8 vCPUs (Intel Xeon).", "RPBE single point of a molecule in the DFT code, with a search for lower electronic states (20 atoms): 63 s on 8 vCPUs (Intel Xeon).", "rev-vdW-DF2 single point, with a search for lower electronic states, 4 runs (64 to 84 atoms): 259 to 584 s each on 16 vCPUs (AMD EPYC, Intel Xeon).", "optB88-vdW single point, with a search for lower electronic states, 4 runs (64 to 84 atoms): 250 to 1,654 s each on 16 vCPUs (AMD EPYC, Intel Xeon).", "RPBE single point, with a search for lower electronic states, 4 runs (64 to 84 atoms): 344 to 1,495 s each on 16 vCPUs (AMD EPYC, Intel Xeon).", "rev-vdW-DF2 single points on 3 structures in the DFT code, with a search for lower electronic states, 3 runs (84 atoms): 1,116 to 1,652 s each on 16 vCPUs (AMD EPYC).", "optB88-vdW single points on 3 structures in the DFT code, with a search for lower electronic states, 3 runs (84 atoms): 1,109 to 8,210 s each on 16 vCPUs (AMD EPYC, Intel Xeon).", "RPBE single points on 3 structures in the DFT code, with a search for lower electronic states, 3 runs (84 atoms): 1,175 to 1,520 s each on 16 vCPUs (AMD EPYC).", "r²SCAN+rVV10 force constants by finite differences in the DFT code, 12 runs (84 atoms): 1,424 to 7,877 s each on 16 vCPUs (AMD EPYC, Intel Xeon).", "r²SCAN+rVV10 force constants by finite differences in the DFT code (20 atoms): 806 s on 8 vCPUs (AMD EPYC)."]}